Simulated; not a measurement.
{"subject": "A step of wet etching: the Mo–O bond of MoO₂(OH)–OMoO₂OH, attacked in water by H₂SO₄, with 3 further water molecules", "context": "The cluster is a free molecule that stands for one site of MoO₃, as on the metal in an oxidising bath, with no lattice to hold it. A metal starts with at most four neighbours here, fewer than it has in many solids, and so may react far more easily than its film. Its levels include its uptake of water, which is taken to be fast, so they aren't like for like with a nonmetal's. It can take up only the case's own few waters, which it shares with any second metal, so it may still have too few. The etchant is met in hot sulfuric acid. Clusters and etchants are crossed systematically, so this needn't be a workable etch, and one step's rate isn't a film's etch rate.", "cluster_smiles": "[O]=[Mo](=[O])([OH])[O:2][Mo:1](=[O])(=[O])[OH]", "etchant_smiles": "[OH:3]S(O)(=O)=O", "numbered_atoms": "1 is the centre, 2 leaves it, and 3 or an atom like it attacks. Protons on N, O, S and halogens are free to move, so the names are of the starting forms.", "total_charge": 0, "method": {"search": "A learned potential (OrbMol-v2), with a correction for the solvent that we fitted to DFT, searched at random for the complexes, intermediates and saddles, with protons passing directly or by way of the other molecules. It kept only paths on which the named etchant breaks the named bond, though a water may bind the centre too, and which leave the cluster's other bonds whole. So an attack by another of the molecules, on another bond or on a capping group may be faster. It also left out structures with a further bridge to a metal, which can be much lower. Most of that search ran on a quicker network that we taught to copy the potential, which then refined the lowest. A second search tried more of the waters on each metal, and other ways of sharing them and their protons, at the minima and saddles of the likelier paths, and a third did so again at those that then seemed to decide the barrier. DFT converged those that seemed clearly lower, and ωB97M-V chose among them. B3LYP-D4 binds each of a metal's ligands about 10 kJ/mol more weakly than ωB97M-V. That, and its liking for H₃O⁺, were then allowed for in choosing those forms, the paths and the side wells. All structures are closed shells, so no path by way of radicals, or of the solid's own electrons and holes, was searched.", "structures_and_vibrations": "B3LYP-D4 in PySCF, in a C-PCM continuum of water with SMD's radii (but at least 2 Å for metals), then converged the lowest candidates, followed each saddle downhill to both its ends by relaxations in short steps, and gave the vibrations, by differences of its forces. Its basis is def2-SVP on H to F, and def2-TZVP on heavier atoms without the main groups' f functions, with diffuse functions on N, chalcogens and halogens. Every structure, vibration and energy here is from DFT or beyond. ", "energies": "Final energies are single points by PySCF, in the def2-TZVPD basis with density fitting, in SMD's continuum of water at 25 °C, with SMD18's radii for Br and I and at least 2 Å for each metal. Elements past Kr have def2's scalar-relativistic core potentials, and there is no other relativity, no spin–orbit coupling and no counterpoise correction. The second continuum is C-PCM, with 1.2 times the van der Waals radii (1.32 Å for H, and at least 2.4 Å for metals) and no surface tensions. The values in a vacuum are on the same structures. There most ions with two or more negative charges don't bind their last electrons, which only the basis holds in. CCSD(T) is a composite estimate of its basis limit in a vacuum, with ωB97M-V's solvation energy added: Hartree–Fock in quadruple zeta, MP2's correlation extrapolated from triple and quadruple zeta (both by PySCF), and Psi4's DLPNO-CCSD(T) less its local MP2 in triple zeta, with its normal cut-offs, but for a tight one on pairs and looser ones on triples. The bases are jun-cc-pV(n+d)Z for H, B to F and Al to Cl, cc-pwCVnZ for the d block, and aug-cc-pwCVnZ less its highest diffuse shell for the heavier p block, with core potentials from Cu on. The d block's outer cores and the heavier p block's d shells are correlated, and other cores are frozen. On 14 small reactions of ours, the local approximation was 0.014 eV (0.6% of their mean size) from canonical CCSD(T) on average, and at most 0.04 eV (3%), and bound every complex a little too weakly.", "charges_and_bond_orders": "Charges, Wiberg's bond orders (both in intrinsic atomic orbitals) and frontier levels are ωB97M-V's in SMD. Atoms are numbered by their lines in that point's own structure, and angles are in degrees.", "free_energies": "A free energy adds to each method's energy the zero-point and thermal terms of a rigid rotor and harmonic oscillator, with Grimme's free-rotor entropy for soft modes, at 1 mol/L. Each state is the lowest arrangement that was found for it, with no symmetry number or entropy of conformers, so values are for one bond. Changes of conformer and of hydrogen bonds, the moves of protons away from an intermediate's centre or within the reactants' and products' complexes, and a metal's uptake of water are all taken to be fast.", "barriers_and_rates": "The barrier is the largest rise in free energy along the path, from the separate reactants, their complex, or any intermediate that is reached before that rise's top. B3LYP-D4, with estimated thermal terms, judges which minima off the path are so reached. But where such a minimum seemed deep enough to raise the barrier, and its way in lay within about 30 kJ/mol of that top, ωB97M-V at 25 °C settles it for all methods. Every method's barrier is along the path that is lowest by ωB97M-V, which needn't be its own lowest. Rates are Eyring's, with no tunnelling or recrossing. The continuum is that of pure water at 25 °C at every temperature, which is a rough stand-in for a hot or concentrated bath, and its own entropy is counted in the energy. Bringing molecules together costs a gas's entropy here, so a barrier from the separate reactants probably grows too fast with temperature, by roughly 15 kJ/mol in 100 K, and these rates give no reliable activation energy."}, "known_errors": "These calculations missed their check against measurements, in every method. On 31 measured rates of molecules in water, ωB97M-V's barriers are 13 kJ/mol (17%) off on average, which is over a hundredfold in rate. It orders 49 of 53 clearly different pairs of molecules' rates rightly, but its differences are about as far off as the measured ones are large. Against 19 etch rates of Si, Ge and their compounds, each taken as one site's barrier, it's 27 kJ/mol (30%) off, and orders only 16 of 21 clear pairs rightly, so it doesn't predict selectivities. Its 22 activation energies are 30 kJ/mol (51%) too low on average. No molecule tested an oxidation, fluoride's attack on Si, or any bond of Si or Ge but Si–O, and nothing tested HfO₂, ZrO₂, a low-k film or any III–V compound but AlN. For metals, ωB97M-V's barriers are 15 kJ/mol (29%) too low on average for eight exchanges on dissolved Al and Ga. Against nine etch rates of metals' oxides they are 44 (54%) too low, and order only 8 of 14 clear pairs rightly. In our own tests, three new searches in place of the one, with an earlier and less thorough way of following them up, moved 102 barriers by 4 kJ/mol (6%) on average, 13 of them by over 10, and by at most 26. Converging and vibrating the structures again in a triple-zeta basis on every atom moved 21 smaller cases' barriers by 1.2 kJ/mol (1.4%) on average, and by at most 4. The forces leave out the grid's response. Adding it, on a finer grid, moved 34 structures' free energies by 0.3 kJ/mol on average (0.4% of a typical barrier), and by at most 3.", "separate_reactants": {"about": "The zero of every level is the cluster alone at 1 mol/L, and the etchant together with its waters at 1 mol/L, each in the continuum. That leaves out the coming together of HSO₄⁻ and H₃O⁺ from a dilute bath, whose free energy is +21 kJ/mol by ωB97M-V at 1 mol/L, from three waters round each. Its metal has taken up no more water there, so the other levels include any that it then binds.", "cluster": {"centre": "Mo6", "centre's_charge": 1.97, "centre's_neighbours": [{"atoms": "Mo6–O5", "group": "O(Mo), which leaves", "length_ang": 1.88, "bond_order": 0.76, "charge": -0.8, "hydrogen_bonds_accepted": 0}, {"atoms": "Mo6–O7", "group": "O", "length_ang": 1.697, "bond_order": 1.72, "charge": -0.62, "hydrogen_bonds_accepted": 0, "angle_from_the_leaving_atom": 110}, {"atoms": "Mo6–O8", "group": "O", "length_ang": 1.695, "bond_order": 1.73, "charge": -0.61, "hydrogen_bonds_accepted": 0, "angle_from_the_leaving_atom": 108}, {"atoms": "Mo6–O9", "group": "OH", "length_ang": 1.867, "bond_order": 0.87, "charge": -0.77, "hydrogen_bonds_accepted": 0, "angle_from_the_leaving_atom": 111}], "highest_filled_eV": -11.493, "lowest_empty_eV": -0.696, "imaginary_modes_counted_as_real_per_cm": ["28i"]}, "etchant_with_its_waters": {"molecules": "HSO₄⁻ + H₃O⁺ + 2 H₂O", "highest_filled_eV": -10.471, "imaginary_modes_counted_as_real_per_cm": ["7i"]}}, "mechanism": "binding first: the metal takes a new group, beside its waters or in place of one, and the bond breaks afterwards", "lowest_path_found": [{"point": "the reactants' complex", "molecules": "Mo₂H₇O₉⁺ + HSO₄⁻ + H₂O", "free_energy_at_25_C_kJ_per_mol": {"ωB97M-V": -5.9, "PBE0-D3(BJ)": 4.7, "r²SCAN-D4": -3.9, "LC-ωPBE-D3(BJ)": -4.2, "ωB97M-V in C-PCM": -15.3}, "energy_without_thermal_terms_by_ωB97M-V_kJ_per_mol": -87.9, "centre": "Mo6", "centre's_charge": 1.89, "centre's_neighbours": [{"atoms": "Mo6–O5", "group": "O(Mo), which leaves", "length_ang": 1.914, "bond_order": 0.71, "charge": -0.77, "hydrogen_bonds_accepted": 0}, {"atoms": "Mo6–O7", "group": "O", "length_ang": 1.693, "bond_order": 1.82, "charge": -0.53, "hydrogen_bonds_accepted": 0, "angle_from_the_leaving_atom": 103}, {"atoms": "Mo6–O8", "group": "OH₂", "length_ang": 2.288, "bond_order": 0.22, "charge": -0.74, "hydrogen_bonds_accepted": 0, "angle_from_the_leaving_atom": 81}, {"atoms": "Mo6–O9", "group": "O", "length_ang": 1.692, "bond_order": 1.82, "charge": -0.53, "hydrogen_bonds_accepted": 0, "angle_from_the_leaving_atom": 101}, {"atoms": "Mo6–O15", "group": "OH₂", "length_ang": 2.122, "bond_order": 0.37, "charge": -0.71, "hydrogen_bonds_accepted": 0, "angle_from_the_leaving_atom": 155}, {"atoms": "Mo6–O17", "group": "OH₂", "length_ang": 2.268, "bond_order": 0.23, "charge": -0.73, "hydrogen_bonds_accepted": 0, "angle_from_the_leaving_atom": 87}]}, {"point": "saddle 1", "what": "Between the two ends of its descents, Mo6–O10 forms.", "unstable_mode_per_cm": "52i", "that_mode_mostly_changes": ["Mo6–O10"], "free_energy_at_25_C_kJ_per_mol": {"ωB97M-V": 11.3, "PBE0-D3(BJ)": 31.2, "r²SCAN-D4": 17.1, "LC-ωPBE-D3(BJ)": 13.2, "ωB97M-V in C-PCM": -27.4}, "energy_without_thermal_terms_by_ωB97M-V_kJ_per_mol": -74.1, "centre": "Mo6", "centre's_charge": 1.9, "centre's_neighbours": [{"atoms": "Mo6–O5", "group": "O(Mo), which leaves", "length_ang": 1.899, "bond_order": 0.71, "charge": -0.76, "hydrogen_bonds_accepted": 0}, {"atoms": "Mo6–O7", "group": "O", "length_ang": 1.693, "bond_order": 1.76, "charge": -0.58, "hydrogen_bonds_accepted": 0, "angle_from_the_leaving_atom": 107}, {"atoms": "Mo6–O8", "group": "O", "length_ang": 1.697, "bond_order": 1.78, "charge": -0.58, "hydrogen_bonds_accepted": 0, "angle_from_the_leaving_atom": 100}, {"atoms": "Mo6–O9", "group": "OH", "length_ang": 1.953, "bond_order": 0.66, "charge": -0.81, "hydrogen_bonds_accepted": 1, "angle_from_the_leaving_atom": 136}, {"atoms": "Mo6–O10", "group": "O(S)", "length_ang": 3.108, "bond_order": 0.04, "charge": -0.99, "hydrogen_bonds_accepted": 1, "angle_from_the_leaving_atom": 73}, {"atoms": "Mo6–O17", "group": "OH₂", "length_ang": 2.331, "bond_order": 0.2, "charge": -0.74, "hydrogen_bonds_accepted": 0, "angle_from_the_leaving_atom": 76}]}, {"point": "intermediate 1", "what": "an intermediate with the bond whole, and a new group other than water on the metal", "molecules": "Mo₂H₁₀SO₁₄", "free_energy_at_25_C_kJ_per_mol": {"ωB97M-V": -10.3, "PBE0-D3(BJ)": 15.4, "r²SCAN-D4": -2.9, "LC-ωPBE-D3(BJ)": -8.6, "ωB97M-V in C-PCM": -43.4}, "energy_without_thermal_terms_by_ωB97M-V_kJ_per_mol": -100.5, "centre": "Mo6", "centre's_charge": 1.87, "centre's_neighbours": [{"atoms": "Mo6–O5", "group": "O(Mo), which leaves", "length_ang": 1.894, "bond_order": 0.74, "charge": -0.74, "hydrogen_bonds_accepted": 0}, {"atoms": "Mo6–O7", "group": "O", "length_ang": 1.699, "bond_order": 1.78, "charge": -0.56, "hydrogen_bonds_accepted": 0, "angle_from_the_leaving_atom": 103}, {"atoms": "Mo6–O8", "group": "O", "length_ang": 1.694, "bond_order": 1.8, "charge": -0.55, "hydrogen_bonds_accepted": 0, "angle_from_the_leaving_atom": 102}, {"atoms": "Mo6–O9", "group": "OH₂", "length_ang": 2.162, "bond_order": 0.34, "charge": -0.7, "hydrogen_bonds_accepted": 0, "angle_from_the_leaving_atom": 157}, {"atoms": "Mo6–O13", "group": "O(S)", "length_ang": 2.163, "bond_order": 0.32, "charge": -0.97, "hydrogen_bonds_accepted": 1, "angle_from_the_leaving_atom": 88}, {"atoms": "Mo6–O16", "group": "OH₂", "length_ang": 2.343, "bond_order": 0.19, "charge": -0.75, "hydrogen_bonds_accepted": 0, "angle_from_the_leaving_atom": 81}]}, {"point": "saddle 2", "what": "Between the two ends of its descents, H21 moves from O12 to O5.", "unstable_mode_per_cm": "950i", "that_mode_mostly_changes": ["O5–H21", "O12–H21"], "free_energy_at_25_C_kJ_per_mol": {"ωB97M-V": 16.3, "PBE0-D3(BJ)": 39.9, "r²SCAN-D4": 17.7, "LC-ωPBE-D3(BJ)": 16.8, "ωB97M-V in C-PCM": -14.0}, "energy_without_thermal_terms_by_ωB97M-V_kJ_per_mol": -62.4, "centre": "Mo6", "centre's_charge": 1.86, "centre's_neighbours": [{"atoms": "Mo6–O5", "group": "OH(Mo), which leaves", "length_ang": 2.261, "bond_order": 0.24, "charge": -0.8, "hydrogen_bonds_accepted": 0}, {"atoms": "Mo6–O7", "group": "O", "length_ang": 1.696, "bond_order": 1.78, "charge": -0.57, "hydrogen_bonds_accepted": 0, "angle_from_the_leaving_atom": 91}, {"atoms": "Mo6–O8", "group": "O", "length_ang": 1.698, "bond_order": 1.78, "charge": -0.56, "hydrogen_bonds_accepted": 0, "angle_from_the_leaving_atom": 161}, {"atoms": "Mo6–O9", "group": "OH", "length_ang": 1.888, "bond_order": 0.84, "charge": -0.77, "hydrogen_bonds_accepted": 0, "angle_from_the_leaving_atom": 85}, {"atoms": "Mo6–O10", "group": "O(S)", "length_ang": 2.097, "bond_order": 0.4, "charge": -0.95, "hydrogen_bonds_accepted": 0, "angle_from_the_leaving_atom": 78}, {"atoms": "Mo6–O17", "group": "OH₂", "length_ang": 2.419, "bond_order": 0.15, "charge": -0.71, "hydrogen_bonds_accepted": 1, "angle_from_the_leaving_atom": 76}], "other_changing_bonds": [{"atoms": "O5–H21", "length_ang": 1.205, "bond_order": 0.41}, {"atoms": "O12–H21", "length_ang": 1.215, "bond_order": 0.41}]}, {"point": "intermediate 2", "what": "an intermediate with the bond whole, and a new group other than water on the metal", "molecules": "Mo₂H₆SO₁₂ + 2 H₂O", "free_energy_at_25_C_kJ_per_mol": {"ωB97M-V": 13.6, "PBE0-D3(BJ)": 26.2, "r²SCAN-D4": 15.8, "LC-ωPBE-D3(BJ)": 10.3, "ωB97M-V in C-PCM": -13.4}, "energy_without_thermal_terms_by_ωB97M-V_kJ_per_mol": -57.0, "centre": "Mo6", "centre's_charge": 1.88, "centre's_neighbours": [{"atoms": "Mo6–O5", "group": "OH(Mo), which leaves", "length_ang": 2.288, "bond_order": 0.21, "charge": -0.81, "hydrogen_bonds_accepted": 0}, {"atoms": "Mo6–O7", "group": "O", "length_ang": 1.69, "bond_order": 1.84, "charge": -0.51, "hydrogen_bonds_accepted": 0, "angle_from_the_leaving_atom": 90}, {"atoms": "Mo6–O8", "group": "O", "length_ang": 1.688, "bond_order": 1.86, "charge": -0.51, "hydrogen_bonds_accepted": 0, "angle_from_the_leaving_atom": 164}, {"atoms": "Mo6–O9", "group": "OH₂", "length_ang": 2.038, "bond_order": 0.47, "charge": -0.69, "hydrogen_bonds_accepted": 0, "angle_from_the_leaving_atom": 84}, {"atoms": "Mo6–O13", "group": "O(S)", "length_ang": 1.979, "bond_order": 0.57, "charge": -0.9, "hydrogen_bonds_accepted": 0, "angle_from_the_leaving_atom": 75}, {"atoms": "Mo6–O16", "group": "OH₂", "length_ang": 2.289, "bond_order": 0.22, "charge": -0.74, "hydrogen_bonds_accepted": 0, "angle_from_the_leaving_atom": 77}]}, {"point": "saddle 3", "what": "Between the two ends of its descents, Mo6–O5 breaks.", "unstable_mode_per_cm": "35i", "that_mode_mostly_changes": ["O5–Mo6"], "free_energy_at_25_C_kJ_per_mol": {"ωB97M-V": 29.3, "PBE0-D3(BJ)": 53.6, "r²SCAN-D4": 37.1, "LC-ωPBE-D3(BJ)": 32.8, "ωB97M-V in C-PCM": 7.2}, "energy_without_thermal_terms_by_ωB97M-V_kJ_per_mol": -57.6, "centre": "Mo6", "centre's_charge": 1.9, "centre's_neighbours": [{"atoms": "Mo6–O5", "group": "OH(Mo), which leaves", "length_ang": 2.93, "bond_order": 0.06, "charge": -0.77, "hydrogen_bonds_accepted": 0}, {"atoms": "Mo6–O7", "group": "O", "length_ang": 1.693, "bond_order": 1.79, "charge": -0.56, "hydrogen_bonds_accepted": 0, "angle_from_the_leaving_atom": 75}, {"atoms": "Mo6–O8", "group": "O", "length_ang": 1.686, "bond_order": 1.82, "charge": -0.54, "hydrogen_bonds_accepted": 0, "angle_from_the_leaving_atom": 180}, {"atoms": "Mo6–O13", "group": "O(S)", "length_ang": 1.948, "bond_order": 0.6, "charge": -0.9, "hydrogen_bonds_accepted": 0, "angle_from_the_leaving_atom": 75}, {"atoms": "Mo6–O16", "group": "OH", "length_ang": 1.92, "bond_order": 0.72, "charge": -0.78, "hydrogen_bonds_accepted": 1, "angle_from_the_leaving_atom": 74}, {"atoms": "Mo6–O17", "group": "OH₂", "length_ang": 2.411, "bond_order": 0.16, "charge": -0.71, "hydrogen_bonds_accepted": 1, "angle_from_the_leaving_atom": 88}]}, {"point": "the products' complex", "molecules": "MoH₆SO₉ + MoH₂O₄ + H₂O", "free_energy_at_25_C_kJ_per_mol": {"ωB97M-V": 15.6, "PBE0-D3(BJ)": 26.4, "r²SCAN-D4": 17.4, "LC-ωPBE-D3(BJ)": 15.8, "ωB97M-V in C-PCM": -12.9}, "energy_without_thermal_terms_by_ωB97M-V_kJ_per_mol": -63.4, "centre": "Mo6", "centre's_charge": 1.88, "centre's_neighbours": [{"atoms": "Mo6–O5", "group": "O(Mo), which leaves", "length_ang": 4.194, "bond_order": 0, "charge": -0.65, "hydrogen_bonds_accepted": 1}, {"atoms": "Mo6–O7", "group": "O", "length_ang": 1.69, "bond_order": 1.83, "charge": -0.53, "hydrogen_bonds_accepted": 0}, {"atoms": "Mo6–O8", "group": "O", "length_ang": 1.693, "bond_order": 1.81, "charge": -0.54, "hydrogen_bonds_accepted": 0}, {"atoms": "Mo6–O9", "group": "OH", "length_ang": 1.91, "bond_order": 0.76, "charge": -0.74, "hydrogen_bonds_accepted": 1}, {"atoms": "Mo6–O10", "group": "O(S)", "length_ang": 2.253, "bond_order": 0.24, "charge": -0.98, "hydrogen_bonds_accepted": 0}, {"atoms": "Mo6–O16", "group": "OH₂", "length_ang": 2.268, "bond_order": 0.23, "charge": -0.73, "hydrogen_bonds_accepted": 0}, {"atoms": "Mo6–O17", "group": "OH₂", "length_ang": 2.17, "bond_order": 0.33, "charge": -0.69, "hydrogen_bonds_accepted": 0}]}], "barrier": {"at_25_C_kJ_per_mol": {"ωB97M-V": 39.6, "PBE0-D3(BJ)": 53.6, "r²SCAN-D4": 41.0, "LC-ωPBE-D3(BJ)": 41.4, "ωB97M-V in C-PCM": 50.6}, "range_over_the_methods_kJ_per_mol": 14.0, "that_range_as_percent_of_ωB97M-V's_barrier": 35, "by_ωB97M-V_it_runs": "from intermediate 1 to saddle 3", "its_parts_by_ωB97M-V_kJ_per_mol": {"energy_in_a_vacuum": 120.6, "the_continuum": -77.7, "zero_point_energy": -3.9, "thermal_enthalpy": -1.5, "minus_T_times_entropy": 2.1}, "the_same_rise_by_the_structures'_B3LYP-D4_kJ_per_mol": 41.6}, "rates": [{"celsius": 25, "barrier_by_ωB97M-V_kJ_per_mol": 39.6, "log10_of_the_rate_per_second_with_1_mol_per_L_of_etchant_with_its_parts_together": {"ωB97M-V": 5.8, "PBE0-D3(BJ)": 3.4, "r²SCAN-D4": 5.6, "LC-ωPBE-D3(BJ)": 5.5, "ωB97M-V in C-PCM": 3.9}}, {"celsius": 80, "barrier_by_ωB97M-V_kJ_per_mol": 41.7, "log10_of_the_rate_per_second_with_1_mol_per_L_of_etchant_with_its_parts_together": {"ωB97M-V": 6.7, "PBE0-D3(BJ)": 3.1, "r²SCAN-D4": 5.5, "LC-ωPBE-D3(BJ)": 6.2, "ωB97M-V in C-PCM": 5.3}}, {"celsius": 160, "barrier_by_ωB97M-V_kJ_per_mol": 59.5, "log10_of_the_rate_per_second_with_1_mol_per_L_of_etchant_with_its_parts_together": {"ωB97M-V": 5.8, "PBE0-D3(BJ)": 2.8, "r²SCAN-D4": 4.8, "LC-ωPBE-D3(BJ)": 5.4, "ωB97M-V in C-PCM": 6.7}}], "net_reaction": {"about": "That bond's reaction with the neutral reagent, between separate molecules in the continuum with no explicit water, each at 1 mol/L but for water, which is pure. Against eight measured equilibria, ωB97M-V's net reactions are 28 kJ/mol (109%) too favourable for the four in which HF replaces a borate's OH, and 6 (47%) off on average for the rest.", "smiles": "O=S(=O)(O)O + [O]=[Mo](=[O])([OH])[O][Mo](=[O])(=[O])[OH] >> O=S(=O)(O)[O][Mo](=[O])(=[O])[OH] + [O]=[Mo](=[O])([OH])[OH]", "free_energy_at_25_C_kJ_per_mol": {"ωB97M-V": 17.0, "PBE0-D3(BJ)": 20.4, "r²SCAN-D4": 20.6, "LC-ωPBE-D3(BJ)": 17.7, "CCSD(T)": 22.5, "ωB97M-V in C-PCM": 20.1}, "energy_without_thermal_terms_by_ωB97M-V_kJ_per_mol": 21.6}, "other_saddles_or_held_points": {"about": "These are the structures' own B3LYP-D4 energies, with no thermal terms, above the reactants' complex. None is on the paths above.", "list": [{"between": ["the products' complex", "intermediate 1"], "is_a_saddle": false, "energy_kJ_per_mol": 38.7, "changing_bonds_ang": ["O–Mo 3.58"]}, {"between": ["the reactants' complex", "intermediate 2"], "is_a_saddle": true, "energy_kJ_per_mol": 62.0, "changing_bonds_ang": ["O–H 1.14", "Mo–O 2.21", "O–H 1.29"]}]}, "starts_in_the_search": 7834, "series": ["MO₂(OH)–OMO₂OH, in which what changes is the element M", "MoO₂(OH)–OMoO₂OH with each etchant"], "structures_ang": {"the separate cluster": ["O 0.013 0.832 -2.370", "Mo 0.244 -0.690 -1.662", "O 1.974 -1.318 -1.981", "O -0.847 -1.778 -2.377", "O -0.124 -0.597 0.179", "Mo -0.273 0.577 1.640", "O 0.750 1.913 1.423", "O 0.221 -0.248 3.037", "O -2.016 1.222 1.820", "H 2.702 -0.685 -2.125", "H -2.645 0.774 2.417"], "the reactants' complex": ["O 2.526 0.196 -1.517", "Mo 2.934 0.686 0.078", "O 4.621 0.668 0.266", "O 2.307 2.415 0.336", "O 2.144 -0.485 1.276", "Mo 0.603 -1.556 1.652", "O 0.458 -1.429 3.334", "O -0.411 0.490 1.502", "O 1.238 -3.106 1.414", "O -1.577 2.701 -2.631", "S -0.756 1.756 -1.919", "O 0.534 1.591 -2.837", "O -0.271 2.228 -0.610", "O -1.346 0.415 -1.792", "O -1.424 -2.152 1.454", "O -3.041 -0.647 0.168", "O 0.182 -1.495 -0.576", "H 1.392 2.564 -0.019", "H -1.861 -2.353 2.299", "H -3.770 -1.125 -0.258", "H 1.231 1.035 -2.396", "H -2.077 -1.566 0.910", "H -1.340 0.540 1.778", "H -2.561 -0.194 -0.558", "H -0.328 1.076 0.711", "H 1.002 -1.449 -1.099", "H -0.409 -0.804 -0.963"], "saddle 1": ["O -1.991 2.725 -0.789", "Mo -0.973 2.092 0.413", "O 0.891 1.394 1.462", "O -1.616 2.703 1.860", "O -1.392 0.289 0.444", "Mo -1.733 -1.549 0.774", "O -3.378 -1.804 0.464", "O -1.596 -1.589 2.465", "O -0.807 -3.230 0.410", "O 1.347 -1.162 0.906", "S 2.023 -1.574 -0.335", "O 1.631 -3.093 -0.542", "O 1.465 -0.840 -1.489", "O 3.464 -1.553 -0.286", "O 0.369 3.829 0.379", "O 0.515 1.691 -1.273", "O -1.241 -1.478 -1.503", "H 0.915 0.786 -1.317", "H -0.713 -3.793 1.198", "H -0.325 -1.169 -1.696", "H 0.673 -3.236 -0.245", "H -0.035 4.680 0.625", "H 0.849 3.971 -0.455", "H 0.151 1.868 -2.155", "H 1.138 0.449 1.271", "H 1.696 1.928 1.367", "H -1.327 -2.334 -1.953"], "intermediate 1": ["O 1.012 0.607 3.355", "Mo 0.046 1.219 2.101", "O -1.191 2.058 2.902", "O -0.538 2.139 0.124", "O -0.812 -0.293 1.434", "Mo -1.684 -1.350 0.125", "O -2.065 -2.765 0.985", "O -3.172 -0.557 -0.039", "O -1.877 -2.499 -1.695", "O 0.348 0.983 -3.233", "S 0.323 -0.233 -2.442", "O -0.019 -1.438 -3.220", "O -0.792 -0.079 -1.380", "O 1.579 -0.434 -1.676", "O 1.837 0.814 0.742", "O 0.460 -2.286 -0.003", "O 1.156 3.108 2.008", "H 0.036 2.829 -0.246", "H -1.219 -2.238 -2.407", "H 1.104 3.664 2.806", "H -1.816 -3.464 -1.583", "H -0.671 1.456 -0.579", "H 2.529 0.285 1.171", "H 1.112 -1.776 -0.536", "H 0.495 -3.199 -0.329", "H 1.719 0.430 -0.165", "H 2.099 3.020 1.781"], "saddle 2": ["O 0.924 1.508 -2.385", "Mo 1.198 1.230 -0.730", "O 2.883 1.273 -0.540", "O 0.900 1.243 1.545", "O 0.778 -0.578 -0.551", "Mo -0.883 -1.960 -1.216", "O 0.203 -2.896 -2.123", "O -2.352 -2.813 -1.246", "O -1.350 -0.567 -2.401", "O -0.344 -2.807 0.626", "S 0.527 -2.367 1.796", "O 1.825 -1.898 1.157", "O -0.133 -1.211 2.427", "O 0.765 -3.479 2.676", "O 1.194 3.359 -0.175", "O -0.973 1.810 -0.377", "O -1.924 -0.536 0.440", "H 0.493 0.433 1.933", "H -0.656 0.009 -2.772", "H -2.876 -0.703 0.534", "H 1.444 -1.191 0.245", "H 1.956 3.879 -0.485", "H 0.393 3.868 -0.388", "H -1.461 1.013 -0.035", "H -1.425 2.063 -1.199", "H 0.418 1.999 1.917", "H -1.522 -0.682 1.326"], "intermediate 2": ["O 1.429 -2.388 -2.305", "Mo 0.238 -2.085 -1.139", "O 0.417 -3.238 0.096", "O -1.396 -2.275 -1.996", "O 0.599 -0.326 -0.460", "Mo -0.493 0.447 1.396", "O 0.638 -0.324 2.388", "O -1.647 1.086 2.448", "O 0.685 2.088 1.128", "O -3.611 -1.506 2.042", "S -3.164 -1.291 0.683", "O -3.697 -0.076 0.063", "O -1.576 -1.076 0.744", "O -3.304 -2.471 -0.176", "O 3.141 1.927 1.013", "O -1.561 1.521 -0.320", "O 2.796 0.742 -1.404", "H -2.195 -2.452 -1.417", "H 0.375 2.813 0.557", "H 2.665 1.391 -2.116", "H 3.240 1.456 0.149", "H 1.759 2.025 1.110", "H 1.424 0.137 -0.821", "H -1.146 1.383 -1.188", "H -2.464 1.120 -0.380", "H 3.487 1.322 1.691", "H 3.361 0.050 -1.785"], "saddle 3": ["O -2.532 1.685 1.083", "Mo -1.439 0.482 1.558", "O -1.467 0.481 3.259", "O -1.533 -0.338 -0.543", "O 0.219 1.238 1.098", "Mo 2.370 0.174 -0.583", "O 3.027 1.568 0.119", "O 3.601 -0.446 -1.552", "O -3.038 -1.034 1.596", "O 0.305 3.065 -0.818", "S 0.228 2.289 -2.064", "O 0.772 2.983 -3.212", "O 1.141 1.019 -1.835", "O -1.108 1.731 -2.286", "O -0.280 -1.481 1.629", "O 2.265 -0.995 0.937", "O 0.839 -1.539 -1.314", "H -1.509 0.399 -1.206", "H -2.926 -1.761 2.233", "H 1.033 -2.437 -0.995", "H -3.202 -1.446 0.729", "H -0.760 -0.905 -0.772", "H 0.685 -1.349 1.428", "H 0.206 2.034 0.492", "H 2.653 -1.881 0.816", "H -0.327 -1.932 2.486", "H 0.777 -1.606 -2.282"], "the products' complex": ["O -4.332 -0.696 -1.298", "Mo -2.688 -0.366 -1.011", "O -2.263 1.150 -1.991", "O -2.425 -0.048 0.808", "O -1.749 -1.713 -1.494", "Mo 1.412 -1.177 1.210", "O 2.185 -2.527 1.872", "O 1.897 0.135 2.163", "O -0.398 -1.410 1.773", "O 0.594 0.290 -0.291", "S 1.094 1.580 -0.847", "O 2.527 1.539 -1.085", "O 0.301 1.944 -2.014", "O 0.876 2.650 0.257", "O -1.466 2.599 1.196", "O 0.717 -2.443 -0.540", "O 3.127 -0.873 -0.084", "H -1.865 1.704 1.112", "H -0.734 -2.323 1.822", "H -1.640 -0.518 1.232", "H -1.311 1.441 -2.078", "H -1.454 2.791 2.147", "H -0.099 2.631 0.650", "H -0.134 -2.155 -0.953", "H 1.334 -2.613 -1.269", "H 3.372 -1.579 -0.707", "H 3.121 -0.013 -0.579"]}, "run_times": ["search by a learned potential (OrbMol-v2) plus a model of solvation (27 atoms): 641 s on 32 vCPUs (Intel Xeon).", "convergence of saddles, with the descents to their ends, by B3LYP-D4 in C-PCM water, in PySCF, 10 runs (27 atoms): 600 to 1,807 s each on 16 vCPUs (AMD EPYC, Intel Xeon).", "relaxation of the lowest candidates by B3LYP-D4 in C-PCM water, in PySCF, 14 runs (27 atoms): 102 to 1,583 s each on 16 vCPUs (AMD EPYC, Intel Xeon).", "search by a learned potential (OrbMol-v2) plus a model of solvation, 8 runs (11 to 27 atoms): 95 to 1,376 s each on 16 vCPUs (AMD EPYC, Intel Xeon).", "vibrations by B3LYP-D4 in C-PCM water, in PySCF, 11 runs (27 atoms): 1,007 to 1,959 s each on 32 vCPUs (AMD EPYC, Intel Xeon).", "def2-TZVPD single points in PySCF, in four functionals in SMD water, and in ωB97M-V also in C-PCM and a vacuum, 20 runs (27 atoms): 1,172 to 2,203 s each on 8 vCPUs (AMD EPYC, Intel Xeon).", "relaxation of the lowest candidates by B3LYP-D4 in C-PCM water, in PySCF (11 atoms): 548 s on 8 vCPUs (Intel Xeon).", "vibrations by B3LYP-D4 in C-PCM water, in PySCF, 4 runs (11 to 16 atoms): 123 to 191 s each on 16 vCPUs (AMD EPYC, Intel Xeon).", "relaxation of the lowest candidates by B3LYP-D4 in C-PCM water, in PySCF, 5 runs (7 to 16 atoms): 51 to 586 s each on 4 vCPUs (AMD EPYC).", "def2-TZVPD single points in PySCF, in four functionals in SMD water, and in ωB97M-V also in C-PCM and a vacuum, 6 runs (7 to 16 atoms): 83 to 608 s each on 4 vCPUs (AMD EPYC, Intel Xeon).", "search by a learned potential (OrbMol-v2) plus a model of solvation, 2 runs (7 atoms): 141 to 157 s each on 4 vCPUs (AMD EPYC).", "vibrations by B3LYP-D4 in C-PCM water, in PySCF, 2 runs (7 atoms): 68 to 86 s each on 4 vCPUs (AMD EPYC)."]}